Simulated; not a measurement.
{"material": "amorphous SiO₂/largely crystalline HfO₂ with an oxide layer of 75% V and 25% W", "family": "dipole layers between amorphous silica and largely crystalline hafnia", "design": {"dopant": "W", "codopant": "V", "share": 75}, "added_cations_1e14_per_cm2": {"V": 5.44, "W": 1.81}, "method": "Learned potentials made this structure. NEP89 quenched the two films, and PET-MAD relaxed them, and then, with every mass set to 25 u, melted the middle of the stack at 5000 K, held it at 3200 K for 4.5 ps, cooled it to 1400 K in 9 ps and then to 100 K, and relaxed it. r²SCAN at 500 eV (PAW, Γ point, dipole correction) then relaxed it for up to 12 steps, towards 0.12 eV/Å. Atoms tagged 0 stayed where the potentials put them, and those tagged 2 moved as one body. The undoped stacks' and crystalline oxides' values were calculated beforehand in the DFT code, with the same PAW files. A threshold shift is the vacuum step of a blank, which is the same stack with a layer of HfO₂, less this stack's.", "check_against_measurements": "This method missed its check: for six elements, differences between mean shifts were 0.32 V off, where 0.25 was allowed and predicting no change gives 0.44. That supports a large change's direction, and not its size. The other quantities are unchecked. No measured shift was compared for V. No measured shift was compared for W.", "limits": "There is no silicon channel, gate metal or fixed charge, and the layer was put at the interface by hand. The potentials have no explicit long-range electrostatics. PET-MAD's energies favour large dipoles more than r²SCAN's do, so it probably exaggerates differences between layers. The slab's free faces can set its gap. The melt's height is fixed by an assumed volume for each oxide, which the added thickness mostly repeats.", "note": "This is one small glass. Its step scatters from glass to glass by 0.6 to 1.2 V, depending on the layer, so only the mean of many is a prediction. A state's shares are as the DFT code divides it among the atoms, and another division would give other shares.", "zero_of_the_shifts": "The blank only adds HfO₂ to HfO₂, which should shift nothing, yet its vacuum step lies 0.26 ± 0.05 V from that of the stack with no layer, for an unknown cause. So the zero of these shifts is unsure by about that much, and those from the blank were mostly more negative than the measured ones. This layer's mean shift is negative from the blank and positive from the stack with no layer, so the calculation doesn't show which way it moves a threshold.", "threshold_shift_of_all_cells_V": {"mean": -0.19, "standard_error": 0.072, "cells": 119, "mean_from_the_stack_with_no_layer": 0.081}, "r2SCAN": {"vacuum_step_hafnia_less_silica_eV": -2.062, "slab_gap_eV": 2.14, "highest_filled_state_shares": {"O": 0.97, "Si": 0.02, "Hf": 0.0, "W": 0.01, "V": 0.01}, "lowest_empty_state_shares": {"O": 0.26, "Si": 0.0, "Hf": 0.01, "W": 0.0, "V": 0.72}, "threshold_shift_V": 0.36, "largest_force_left_eV_per_angstrom": 0.07, "dopants": {"V": {"effective_coordination_number": 3.94, "oxygen_bond_angstrom": 1.734, "share_of_its_oxygens_on_Si": 0.21, "share_of_its_oxygens_on_Hf": 0.5}, "W": {"effective_coordination_number": 4.31, "oxygen_bond_angstrom": 1.835, "share_of_its_oxygens_on_Si": 0.33, "share_of_its_oxygens_on_Hf": 0.11}}, "Si_O_Si_bridges": 44, "oxygens_on_one_Si": 8, "O_O_bonds": 0}, "structure_from_the_learned_potentials": {"cell_angstrom": [10.5, 10.5, 30.0], "elements": "O O O O O Si Si Si Si O Si Si O O O O O O O O Si Si O O Si Si O O O O Si O O Si Si O O Si O O Si Si Si Si O Si O O O O O O Si Si O O O Si O O O O O Si O O O O O Si O O Hf O Hf Hf Hf Hf O O O O O O O O O O O Hf O O O O O O O O O O O O O O Hf Hf Hf O O O O O Hf Hf Hf O O O O O Hf Hf Hf Hf Hf Hf O Hf O Hf Hf O O O O O Hf Hf O O Hf O O O W O O V V W O O O O V O O O O O O O O V O V O V O O O O O", "tags": "01101001111001001110010101100011110000111111101110000111000000000011100122111121112121122122212112121221121221212121121212212222112211112122211211111111111111111111111111111", "positions_angstrom": [[1.5, 6.109, 8.554], [9.589, 2.055, 13.585], [0.61, 10.086, 11.605], [9.453, 1.032, 5.228], [9.11, 8.809, 11.631], [4.208, 8.184, 6.233], [9.647, 2.476, 6.022], [8.987, 5.255, 11.196], [10.033, 9.586, 10.505], [3.867, 9.482, 10.459], [6.959, 4.385, 9.417], [3.072, 6.487, 8.421], [7.533, 4.379, 7.924], [9.811, 4.556, 12.408], [8.498, 3.562, 5.609], [2.8, 2.696, 7.547], [2.174, 1.447, 9.818], [0.91, 2.678, 11.76], [5.509, 7.606, 11.525], [9.347, 2.106, 7.586], [7.524, 4.675, 6.337], [0.037, 3.23, 12.994], [7.769, 8.031, 7.666], [5.731, 3.401, 9.863], [6.704, 9.218, 7.696], [0.147, 6.959, 8.949], [1.402, 9.453, 13.938], [3.265, 4.152, 5.462], [8.193, 6.123, 5.953], [9.105, 8.671, 5.426], [2.313, 2.052, 11.315], [5.531, 2.468, 12.436], [9.291, 0.296, 9.7], [6.0, 0.922, 12.388], [9.963, 10.041, 5.739], [0.976, 9.902, 5.219], [5.645, 8.907, 6.511], [2.952, 1.328, 8.411], [6.056, 0.544, 10.812], [3.418, 3.252, 11.195], [6.296, 6.229, 11.307], [3.972, 7.992, 11.116], [8.594, 0.925, 14.195], [5.004, 3.54, 11.344], [9.814, 6.041, 10.016], [2.338, 2.895, 5.99], [7.391, 0.827, 13.148], [3.49, 6.882, 9.999], [7.821, 6.188, 11.882], [3.351, 7.867, 7.586], [0.69, 3.065, 5.858], [9.98, 10.101, 7.361], [4.397, 5.188, 6.1], [5.088, 10.274, 9.783], [5.947, 9.111, 9.091], [5.366, 5.016, 11.908], [5.934, 4.643, 5.897], [2.359, 10.478, 5.835], [3.961, 5.355, 7.669], [3.424, 9.337, 5.413], [2.252, 0.192, 7.467], [2.692, 1.472, 5.24], [4.458, 0.77, 8.675], [8.807, 7.499, 6.559], [10.143, 7.243, 7.422], [4.354, 6.725, 5.486], [0.237, 8.463, 9.547], [6.453, 5.906, 9.708], [8.202, 4.05, 10.413], [9.003, 0.622, 8.143], [7.481, 0.161, 7.713], [0.359, 3.348, 16.975], [3.911, 5.005, 24.352], [5.061, 3.254, 24.777], [8.134, 8.694, 20.624], [5.402, 10.205, 19.367], [10.291, 6.828, 18.961], [5.426, 6.688, 19.458], [10.311, 3.264, 24.78], [1.442, 10.177, 21.025], [6.076, 3.339, 17.263], [4.038, 4.84, 19.175], [2.619, 3.262, 24.727], [9.366, 8.675, 19.03], [5.382, 5.005, 22.963], [6.54, 8.473, 19.393], [9.171, 5.034, 18.846], [5.38, 8.507, 22.96], [10.308, 10.263, 24.775], [2.645, 1.377, 20.631], [7.866, 10.261, 24.726], [7.908, 8.511, 22.769], [5.382, 1.508, 22.958], [6.798, 3.274, 21.095], [2.616, 10.258, 24.723], [3.949, 6.76, 20.849], [1.066, 1.634, 19.381], [2.66, 1.514, 22.768], [0.31, 9.236, 16.364], [2.658, 8.512, 22.763], [1.279, 1.224, 15.603], [5.058, 10.257, 24.773], [5.056, 6.755, 24.775], [8.008, 9.666, 16.827], [4.308, 3.277, 17.997], [1.246, 10.263, 23.25], [0.328, 10.109, 19.166], [7.909, 5.009, 22.771], [10.307, 6.76, 24.777], [2.845, 8.28, 16.378], [7.864, 6.764, 24.726], [9.268, 0.041, 20.59], [6.5, 3.258, 23.251], [7.976, 1.652, 20.601], [1.25, 3.264, 23.252], [1.163, 5.098, 19.166], [9.156, 6.81, 20.665], [7.911, 1.513, 22.77], [6.705, 10.386, 21.099], [7.868, 3.261, 24.728], [2.587, 5.181, 20.64], [3.909, 8.506, 24.349], [9.159, 8.51, 24.354], [8.023, 5.006, 20.655], [6.496, 6.757, 23.251], [9.162, 5.01, 24.355], [2.615, 6.762, 24.719], [3.914, 1.507, 24.351], [1.436, 6.778, 21.177], [0.008, 3.386, 19.014], [6.497, 10.259, 23.251], [0.13, 8.512, 22.964], [3.93, 10.188, 20.764], [9.376, 3.208, 20.724], [3.356, 10.305, 14.982], [5.203, 6.959, 17.311], [9.163, 1.512, 24.355], [2.711, 8.428, 20.657], [0.132, 1.516, 22.964], [2.66, 5.007, 22.766], [1.245, 6.761, 23.248], [5.149, 9.869, 17.284], [3.013, 3.206, 16.508], [0.13, 5.011, 22.962], [8.896, 8.219, 15.731], [6.761, 5.225, 18.989], [2.768, 0.978, 12.462], [3.264, 10.014, 13.322], [1.44, 2.86, 15.79], [0.089, 8.638, 12.914], [1.991, 3.287, 21.091], [0.892, 7.329, 12.2], [4.157, 1.729, 19.238], [9.156, 9.912, 14.412], [4.31, 8.384, 17.215], [9.762, 0.694, 17.769], [1.334, 8.276, 19.151], [1.03, 3.631, 14.257], [9.805, 7.533, 14.283], [8.092, 1.49, 15.685], [6.659, 6.594, 21.135], [4.994, 10.355, 13.078], [2.078, 10.407, 17.733], [1.8, 9.906, 16.155], [8.134, 4.747, 16.326], [8.174, 0.775, 17.293], [7.041, 0.868, 18.783], [7.616, 4.169, 17.684], [7.362, 7.58, 15.403], [4.027, 8.414, 18.992], [9.54, 7.112, 17.042], [8.527, 2.74, 18.3], [3.305, 8.35, 12.583]]}, "structure_after_r2SCAN": {"cell_angstrom": [10.5, 10.5, 30.0], "elements": "O O O O O Si Si Si Si O Si Si O O O O O O O O Si Si O O Si Si O O O O Si O O Si Si O O Si O O Si Si Si Si O Si O O O O O O Si Si O O O Si O O O O O Si O O O O O Si O O Hf O Hf Hf Hf Hf O O O O O O O O O O O Hf O O O O O O O O O O O O O O Hf Hf Hf O O O O O Hf Hf Hf O O O O O Hf Hf Hf Hf Hf Hf O Hf O Hf Hf O O O O O Hf Hf O O Hf O O O W O O V V W O O O O V O O O O O O O O V O V O V O O O O O", "tags": "01101001111001001110010101100011110000111111101110000111000000000011100122111121112121122122212112121221121221212121121212212222112211112122211211111111111111111111111111111", "positions_angstrom": [[1.5, 6.109, 8.554], [9.658, 2.212, 13.552], [0.696, 10.139, 11.549], [9.453, 1.032, 5.228], [9.24, 8.786, 11.592], [4.208, 8.184, 6.233], [9.647, 2.476, 6.022], [9.016, 5.33, 11.165], [10.11, 9.612, 10.462], [3.876, 9.49, 10.477], [6.995, 4.406, 9.419], [3.072, 6.487, 8.421], [7.533, 4.379, 7.924], [9.896, 4.676, 12.353], [8.498, 3.562, 5.609], [2.8, 2.696, 7.547], [2.193, 1.467, 9.82], [0.98, 2.734, 11.744], [5.538, 7.627, 11.514], [9.347, 2.106, 7.586], [7.524, 4.675, 6.337], [0.115, 3.361, 12.939], [7.769, 8.031, 7.666], [5.788, 3.411, 9.877], [6.704, 9.218, 7.696], [0.178, 7.002, 8.928], [1.495, 9.551, 13.902], [3.265, 4.152, 5.462], [8.193, 6.123, 5.953], [9.105, 8.671, 5.426], [2.374, 2.102, 11.291], [5.587, 2.484, 12.428], [9.31, 0.306, 9.699], [6.088, 0.957, 12.294], [9.963, 10.041, 5.739], [0.976, 9.902, 5.219], [5.645, 8.907, 6.511], [2.952, 1.328, 8.411], [6.061, 0.576, 10.732], [3.476, 3.293, 11.176], [6.325, 6.253, 11.304], [4.001, 7.996, 11.117], [8.645, 1.053, 14.027], [5.059, 3.566, 11.345], [9.818, 6.137, 10.004], [2.338, 2.895, 5.99], [7.567, 0.879, 12.865], [3.499, 6.892, 10.006], [7.847, 6.232, 11.875], [3.351, 7.867, 7.586], [0.69, 3.065, 5.858], [9.98, 10.101, 7.361], [4.397, 5.188, 6.1], [5.085, 10.264, 9.755], [5.936, 9.088, 9.085], [5.412, 5.038, 11.923], [5.934, 4.643, 5.897], [2.359, 10.478, 5.835], [3.961, 5.355, 7.669], [3.424, 9.337, 5.413], [2.252, 0.192, 7.467], [2.692, 1.472, 5.24], [4.458, 0.77, 8.675], [8.807, 7.499, 6.559], [10.143, 7.243, 7.422], [4.354, 6.725, 5.486], [0.334, 8.511, 9.499], [6.475, 5.921, 9.711], [8.252, 4.1, 10.406], [9.003, 0.622, 8.143], [7.481, 0.161, 7.713], [0.396, 3.5, 16.879], [3.793, 5.245, 24.041], [4.943, 3.494, 24.465], [8.08, 8.988, 20.335], [5.318, 10.414, 19.091], [10.222, 7.05, 18.726], [5.368, 6.905, 19.165], [10.193, 3.504, 24.469], [1.344, 10.391, 20.708], [6.152, 3.498, 17.052], [4.024, 5.064, 18.927], [2.501, 3.502, 24.416], [9.314, 8.902, 18.766], [5.263, 5.245, 22.652], [6.487, 8.698, 19.148], [9.157, 5.215, 18.619], [5.262, 8.747, 22.649], [10.189, 10.503, 24.464], [2.551, 1.582, 20.323], [7.748, 10.501, 24.415], [7.79, 8.751, 22.458], [5.264, 1.748, 22.646], [6.689, 3.516, 20.774], [2.498, 10.498, 24.412], [3.866, 7.012, 20.563], [0.988, 1.804, 19.069], [2.542, 1.754, 22.457], [0.301, 9.412, 16.317], [2.54, 8.752, 22.452], [1.319, 1.372, 15.455], [4.94, 10.497, 24.462], [4.938, 6.995, 24.464], [7.907, 9.787, 16.608], [4.379, 3.498, 17.778], [1.128, 10.504, 22.939], [0.276, 10.313, 18.776], [7.791, 5.25, 22.46], [10.189, 7.0, 24.465], [2.773, 8.392, 16.185], [7.746, 7.004, 24.415], [9.187, 0.314, 20.249], [6.382, 3.498, 22.94], [7.915, 1.924, 20.263], [1.132, 3.504, 22.941], [1.143, 5.391, 18.873], [9.042, 7.058, 20.391], [7.793, 1.753, 22.458], [6.62, 10.646, 20.797], [7.75, 3.501, 24.416], [2.534, 5.44, 20.342], [3.791, 8.746, 24.038], [9.041, 8.75, 24.043], [7.936, 5.242, 20.369], [6.378, 6.997, 22.94], [9.044, 5.25, 24.044], [2.497, 7.002, 24.408], [3.796, 1.747, 24.04], [1.339, 7.01, 20.874], [0.054, 3.636, 18.934], [6.379, 10.499, 22.939], [0.012, 8.752, 22.653], [3.826, 10.409, 20.477], [9.318, 3.478, 20.57], [3.455, 10.414, 14.922], [5.194, 7.197, 17.018], [9.045, 1.753, 24.044], [2.63, 8.663, 20.341], [0.014, 1.756, 22.653], [2.542, 5.247, 22.455], [1.126, 7.001, 22.936], [5.12, 10.101, 17.037], [3.068, 3.373, 16.325], [0.012, 5.251, 22.651], [8.83, 8.394, 15.518], [6.748, 5.482, 18.648], [2.871, 1.02, 12.414], [3.397, 10.078, 13.272], [1.475, 3.015, 15.696], [0.239, 8.679, 12.842], [1.786, 3.533, 20.702], [1.091, 7.39, 12.142], [4.119, 1.976, 19.013], [9.228, 10.068, 14.32], [4.286, 8.604, 16.916], [9.673, 0.902, 17.411], [1.275, 8.472, 18.843], [1.102, 3.813, 14.18], [9.901, 7.651, 14.189], [7.939, 1.621, 15.429], [6.529, 6.766, 20.844], [5.138, 10.387, 13.056], [2.162, 10.582, 17.559], [1.796, 10.064, 15.996], [8.278, 4.771, 16.078], [8.067, 0.916, 17.023], [6.95, 1.065, 18.476], [7.688, 4.327, 17.462], [7.345, 7.758, 15.012], [3.992, 8.627, 18.699], [9.376, 7.281, 16.853], [8.51, 2.902, 18.238], [3.402, 8.388, 12.618]]}, "run_times": ["melt and quench of 2 cells with the learned potential PET-MAD, 64 runs (173 atoms): 3,516 to 6,441 s each on 4 vCPUs (AMD EPYC).", "r²SCAN relaxation, 128 runs (173 atoms): 107 to 1,546 s each on 16 vCPUs (AMD EPYC, Intel Xeon).", "HSE06 single point, 4 runs (173 atoms): 647 to 3,188 s each on 16 vCPUs (AMD EPYC, Intel Xeon)."]}